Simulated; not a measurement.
{"formula": "Mo2O3", "space_group": "R-3c", "property": "lattice thermal conductivity", "of": {"temperature_K": 300}, "method": {"name": "the phonons' Boltzmann equation with three-phonon, four-phonon and isotope scattering but none by spins, and wave-like tunnelling between branches, on forces from r²SCAN+U", "program": "The DFT code, phono3py 4.13 and FourPhonon 1.3, with our own scripts for the force constants", "known_error": "In our test of r²SCAN near 300 K on 44 crystals that are bonded in three dimensions, it lay typically 13% above single crystals' measured values and 50% above polycrystals', and one in ten was off by a factor of 2. None of those was a metal or a magnet, or held hydrogen."}, "notes": ["The conductivity is a mean over directions, for the perfect lattice as it is at 0 K, whether or not that survives to this temperature.", "The force constants were fitted to the forces in 96 randomly displaced supercells, with Born charges found by perturbation theory with PBEsol+U, on the crystal as relaxed in that, with a U of 4.38 eV on Mo.", "The forces are those of the antiferromagnetic state that was calculated, at 0 K. Heat that the spins carry is left out, and so is their scattering of phonons. That scattering would lower the lattice's part, above all where the spins are disordered. In our test at 300 K, MnF₂, MnO and MnTe, and NiO and Fe₂O₃ with a U, came out at 0.7 to 1.4 times their measured conductivities, but Cr₂O₃ at 3.4 times.", "The strongest bonds set the cubic forces' share, which says little of a loosely held atom.", "The carriers' medians are weighted by the heat that each mode carries, and that of the free path needn't be the product of the other two. These medians follow whichever modes still carry the heat, so more scattering can raise them.", "Branches are counted from the lowest at each wavevector.", "The phonons' mesh has 1,089 wavevectors, and a listed mode's share of the heat is that of all its equivalent wavevectors together. The modes nearest Γ also stand for the longer waves that the mesh misses, so their shares, and those of the lowest frequencies, depend on the mesh.", "Tunnelling between branches is in the conductivity, and is left out of the shares of the heat and of the medians.", "The grains' walls are taken to scatter every phonon. The values by axis within one grain have the bulk crystal's tunnelling.", "The heat capacity and the diffusivity too are the vibrations' alone.", "Wavevectors q are in the reciprocal axes of the conventional cell.", "The remaining notes are on the crystal's structure and ground state.", "The gap in r²SCAN+U may be too narrow, but a U on Mo or W can also open a gap in a crystal that is really a metal.", "r²SCAN+U can choose the wrong magnetic order, or give one to a crystal that really has none."], "caution": "The crystal's structure or ground state is in some doubt; see the notes after the results.", "structure": {"cell": {"a": 5.293, "c": 14.885}, "sites": [["Mo", "12c", 0, 0, 0.1546], ["O", "18e", 0.3099, 0, 0.25]], "relaxed_in": "r²SCAN+U (U = 2.7 eV on Mo)", "starting_structure": "a calculated one from the Open Quantum Materials Database"}, "values": {"conductivity_W_per_m_K": 29, "conductivity_by_axis_W_per_m_K": {"a": 24, "b": 24, "c": 39}, "isotopically_pure_conductivity_W_per_m_K": 30, "conductivity_in_100_nm_grains_W_per_m_K": 14, "conductivity_by_axis_within_one_100_nm_grain_W_per_m_K": {"a": 12, "b": 12, "c": 19}, "frequency_below_which_heat_is_carried_in_100_nm_grains_cm-1": {"50%": 104, "90%": 216}, "percent_of_heat_by_the_lowest_three_branches_in_100_nm_grains": 70, "lattice_thermal_diffusivity_mm2_per_s": 11, "isochoric_heat_capacity_MJ_per_m3_K": 2.64, "heat_carriers": {"median_free_path_nm": 100, "median_speed_km_per_s": 3.7, "median_lifetime_ps": 27, "percent_of_heat_capacity_that_carries_half_the_heat": 1.4}, "frequency_below_which_heat_is_carried_cm-1": {"50%": 72, "90%": 175}, "percent_of_heat_by_frequency_cm-1": {"0 to 25": 5, "25 to 50": 27, "50 to 75": 21, "75 to 100": 14, "100 to 125": 10, "125 to 150": 8, "150 to 175": 5, "175 to 200": 3, "200 to 225": 2, "over 225": 5}, "percent_of_heat_by_branch": {"1": 33, "2": 26, "3": 25, "4": 3, "5": 2, "6": 1, "7 to 30": 10}, "modes_that_carry_the_most_heat": [{"branch": 3, "at": "q = (1/11, 0, 0)", "equivalent_wavevectors": 6, "frequency_cm-1": 41, "speed_km_per_s": 6.4, "lifetime_ps": 120, "percent_of_heat": 5.2}, {"branch": 2, "at": "q = (1/11, 0, 0)", "equivalent_wavevectors": 6, "frequency_cm-1": 27, "speed_km_per_s": 4.5, "lifetime_ps": 160, "percent_of_heat": 3.5}, {"branch": 3, "at": "q = (0, 0, 1/3)", "equivalent_wavevectors": 2, "frequency_cm-1": 46, "speed_km_per_s": 6.2, "lifetime_ps": 160, "percent_of_heat": 2.9}, {"branch": 1, "at": "q = (1/11, 0, 0)", "equivalent_wavevectors": 6, "frequency_cm-1": 18, "speed_km_per_s": 3.1, "lifetime_ps": 270, "percent_of_heat": 2.9}, {"branch": 3, "at": "q = (1/11, 0, 1/3)", "equivalent_wavevectors": 6, "frequency_cm-1": 68, "speed_km_per_s": 6.7, "lifetime_ps": 45, "percent_of_heat": 2.2}, {"branch": 1, "at": "q = (1/11, 1/11, 1/3)", "equivalent_wavevectors": 12, "frequency_cm-1": 35, "speed_km_per_s": 3.9, "lifetime_ps": 80, "percent_of_heat": 2.0}, {"branch": 3, "at": "q = (0, 1/11, 1/3)", "equivalent_wavevectors": 6, "frequency_cm-1": 72, "speed_km_per_s": 7.0, "lifetime_ps": 34, "percent_of_heat": 1.8}, {"branch": 2, "at": "q = (1/11, 1/11, 1/3)", "equivalent_wavevectors": 12, "frequency_cm-1": 44, "speed_km_per_s": 4.1, "lifetime_ps": 62, "percent_of_heat": 1.7}], "heat_capacity_weighted_anharmonic_linewidth_percent_of_frequency": 0.82, "cubic_forces_at_classical_thermal_displacements_percent_of_harmonic": 16, "four_phonon_percent_of_heat_carrying_phonons_scattering": 2, "tunnelling_percent_of_conductivity": 1}, "ground_state": {"method": "r²SCAN+U", "program": "dft", "energy_above_hull_meV_per_atom": 0, "magnetic_order": "antiferromagnetic"}, "notes_on_the_results": {"notes": ["The conductivity would be 2% higher without four-phonon scattering, and unchanged in the relaxation-time approximation.", "Our own correction for the longest sound waves, which phono3py's mesh samples poorly, gives 11% of the conductivity.", "By the fitted force constants, the lowest optical mode at Γ is 180 cm⁻¹, moving the atoms mostly perpendicular to c, with 88% of its kinetic energy on Mo and 12% on O; and the lowest mode of the waves that double the cell, at q = (0, 1/2, 1), is 83 cm⁻¹, with 81% of its kinetic energy on Mo and 19% on O.", "A separate calculation of its harmonic spectrum, by frozen waves, found no imaginary mode at its own wavevectors.", "The remaining notes are on the crystal's structure and ground state.", "The crystal's relaxation moved far from the starting structure.", "The lowest calculated mixture of competing phases rests on the fitted energy of Mo, with which that metal's compounds are usually off by 0.1 eV for each of its atoms, and seldom by over 0.3. Alloys and other metal-rich compounds of Mo are left out in r²SCAN+U, and one of them might lower the mixture.", "A U works against bonds between atoms of Mo or W, and favours moments in their place: in our tests with r²SCAN, it removed the pairs of MoO₂'s measured structure, and took the real La₂Mo₂O₇ from 9 to 67 meV per atom above the hull. Here such atoms have moments and lie near enough to bond, so those moments, the structure and any gap may be false, and the crystal may seem more stable than it is."]}, "run_times": {"this_property": ["Drawing of randomly displaced supercells: 1 s on 4 vCPUs (AMD EPYC).", "r²SCAN+U single point, 19 runs (spin-polarised): from 9 s (40 atoms, 9 k-points) to 27 s (50 atoms, 9 k-points) on 16 vCPUs, summing to 4.9 min.", "r²SCAN+U single point, 81 runs (spin-polarised): from 12 s (30 atoms, 9 k-points) to 2.0 min (40 atoms, 12 k-points) on 4 vCPUs, summing to 59 min.", "PBEsol+U single point, 2 runs (10 atoms, spin-polarised): 4 s (108 k-points) and 9 s (7×7×7 k-mesh) on 4 vCPUs.", "PBEsol+U relaxation (10 atoms, 108 k-points, spin-polarised, 7 steps): 11 s on 16 vCPUs (AMD EPYC).", "PBEsol+U single point with band energies, 3 runs (10 atoms, 7×7×7 k-mesh, spin-polarised): from 23 s (bands at 67 k-points) to 25 s (bands at 11 k-points) on 4 vCPUs (Intel Xeon), summing to 71 s.", "PBEsol+U DFPT permittivity and Born charges with their ground state (10 atoms, 108 k-points, 144-point k-mesh for the field's response in a reduced basis, 384-point k-mesh for the sum of the electric susceptibility, spin-polarised): 3.9 min on 4 vCPUs (Intel Xeon Platinum 8488C).", "phono3py and FourPhonon, phonon Boltzmann transport with three-phonon scattering and randomly sampled four-phonon processes, after a fit of force constants to given forces (10 atoms, 1,089 three-phonon q-points): 4.8 min on 16 vCPUs (Intel Xeon).", "Together these used 6.9 vCPU-hours."]}}